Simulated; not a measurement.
{"formula": "FeCo3Sb12", "space_group": "R-3", "property": "relaxed structure and formation energy", "method": {"name": "r²SCAN", "program": "dft", "known_error": "On magnetic metals in our tests, it missed measured formation enthalpies by 0.08 eV per atom and volumes by 2% on average. Its competing phases and elements may have used any of our builds. Put on one zero, their energies agreed within 0.13 meV per atom in nine of ten, but about one magnetic run in fifty ended in another state."}, "notes": ["A learned potential took the relaxation's first steps, and DFT finished it. No distortion of lower symmetry was looked for, except any that an order of spins or orbitals brings, so the crystal may be unstable against one.", "The values with spin–orbit coupling rest on a further run, with no atom moved and the spins started along c. All the others leave it out.", "The hull is built from a list of measured and predicted phases of these elements, in the same method. Most of those were relaxed by a learned potential and then loosely by DFT, which in a few left the potential's cell as it was.", "In our tests the cohesive energies of 22 transition metals missed by 0.4 eV per atom on average, and a compound carries its elements' errors in proportion.", "A label such as Sb1 counts that element's sites, in the structure's order.", "Our list of phases has no other structure of this formula, so none was compared.", "r²SCAN puts the magnetic metals Cr, Fe and Co too low in energy beside many of their compounds, so one that has been made can seem unstable, most of all where that element is among its competing phases. In our tests, the formation energies of CoSb, Co₂P, Zr₂Co, HfCo₂, FeGe, FeSi and Cr₃Si lay about 0.1 to 0.2 eV per atom above measured ones, but those of Pt's alloys with Cr or Fe (CrPt₃, FePt, FePt₃ and Fe₃Pt) lay about as far below.", "r²SCAN can give a metal moments that are too large, or that the real one lacks, and can choose the wrong order."], "caution": "Some of these results are doubtful; see the notes after them.", "values": {"formation_energy_eV_per_atom": -0.093, "energy_above_hull_meV_per_atom": 13, "cohesive_energy_eV_per_atom": 3.18, "band_gap_eV": 0.0, "states_at_fermi_level_per_eV_per_atom": 0.005, "unenhanced_sommerfeld_coefficient_mJ_per_K2_per_mol_of_atoms": 0.013, "density_g_per_cm3": 7.5, "volume_Å3_per_atom": 23.45, "magnetic_order": "antiferromagnetic", "kind_of_order_is_decided_in_this_method": false, "net_moment_μB_per_formula_unit": 0.0, "formation_energy_with_spin_orbit_eV_per_atom": -0.089, "band_gap_with_spin_orbit_eV": 0.0, "states_at_fermi_level_with_spin_orbit_per_eV_per_atom": 0.006, "dimensions_of_bonding": 3, "is_polar": false, "nearest_neighbours_Å": {"Co–Sb": 2.53, "Fe–Sb": 2.56}, "neighbours": {"Fe": "6 Sb at 2.56 Å [octahedron, angles 85 to 95°]", "Co": "6 Sb (4 at 2.53 and 2 at 2.54 Å) [octahedron, angles 85 to 95°]", "Sb1": "1 Co at 2.53 Å, 1 Fe at 2.56 Å (Co–Sb–Fe 126°) and 2 Sb at 2.88 and 3.00 Å", "Sb2": "2 Co at 2.53 and 2.54 Å (127° apart) and 2 Sb at 2.88 and 3.00 Å"}, "lowest_mixture_of_other_formulas": [{"formula": "CoSb3", "space_group": "Im-3", "share_of_atoms": 0.75, "formation_energy_eV_per_atom": -0.142, "structure_is_from": "the Materials Project"}, {"formula": "Sb", "share_of_atoms": 0.188}, {"formula": "Fe", "share_of_atoms": 0.062}], "energy_above_that_mixture_meV_per_atom": 13}, "structure": {"cell": {"a": 12.892, "c": 7.819}, "sites": [["Fe", "3a", 0, 0, 0], ["Co", "9e", 0.5, 0, 0], ["Sb", "18f", 0.0057, 0.1726, 0.8296], ["Sb", "18f", 0.0592, 0.6088, 0.2837]], "relaxed_in": "r²SCAN", "before_relaxation": {"source": "a guess, made by putting other elements into another crystal's structure, and relaxing or resizing it with learned potentials", "space_group": "R-3", "cell": {"a": 12.824, "c": 7.836}, "sites": [["Fe", "3a", 0, 0, 0], ["Co", "9e", 0.5, 0, 0], ["Sb", "18f", 0.0047, 0.1685, 0.8292], ["Sb", "18f", 0.0581, 0.6084, 0.2836]]}}, "notes_on_the_results": {"notes": ["The states at the Fermi level are averaged over about 0.1 eV. The mesh of k-points doesn't resolve so few, so they and the Sommerfeld coefficient are only rough.", "The formation energy is relative to ferromagnetic bcc Fe, ferromagnetic fcc Co (lower in r²SCAN than its usual form) and rhombohedral Sb.", "The relaxed crystal is itself among the listed phases, one built by analogy with a form of Co₃NiSb₁₂.", "The magnetic order is undecided, since the lowest states are too close to rank with confidence.", "Any gap is under 0.05 eV, as the valence and conduction bands touch or nearly do. They are at most 0.02 eV apart.", "With spin–orbit coupling any gap is at most 0.03 eV.", "Its bands, in r²SCAN, touch or overlap only slightly, and that functional can close a real gap."]}, "run_times": {"relaxation_and_ground_state": ["The learned potential PET-OMat, first guess at the structure, which DFT may not use (16 atoms): 8 s on 4 vCPUs (Intel Xeon).", "r²SCAN single point, 2 runs (16 atoms): 22 s (5×5×5 k-mesh, light settings) and 25 s (3×3×3 k-mesh, spin-polarised) on 4 vCPUs (AMD EPYC).", "r²SCAN single point, 11 runs (spin-polarised): from 12 s (16 atoms, 5×5×5 k-mesh, light settings) to 91 s (32 atoms, 80 k-points, light settings) on 16 vCPUs (AMD EPYC), summing to 7.8 min.", "r²SCAN relaxation (16 atoms, 5×5×5 k-mesh, spin-polarised, 5 steps): 31 s on 16 vCPUs (AMD EPYC).", "r²SCAN single point, 3 runs (16 atoms, spin-polarised, light settings): from 61 s (108 k-points) to 1.8 min (5×5×5 k-mesh) on 16 vCPUs (AMD EPYC), summing to 4.4 min.", "r²SCAN single point with band energies, 4 runs (32 atoms, 128 k-points, spin-polarised): from 50 s (bands at 6 k-points) to 1.8 min (bands at 10 k-points) on 16 vCPUs, summing to 5.6 min.", "r²SCAN single point with density of states (32 atoms, 32 k-points, 256-point k-mesh for the density of states, spin-polarised): 1.7 min on 16 vCPUs (AMD EPYC).", "r²SCAN+SOC single point with density of states (32 atoms, 32 k-points, 256-point k-mesh for the density of states): 33 min on 16 vCPUs (AMD EPYC).", "r²SCAN+SOC single point with band energies (32 atoms, 32 k-points, bands at 11 k-points): 1.8 min on 16 vCPUs (AMD EPYC).", "Together these used 15 vCPU-hours."]}}